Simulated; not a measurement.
{"formula": "LiLa2HO3", "space_group": "Immm", "property": "Bader charges", "method": {"name": "r²SCAN, with Bader's analysis of the density", "program": "our DFT code", "known_error": "In our tests on over 100 crystals, our DFT code's and VASP's mean charges of an element differed by 0.01 e in the median, and by about 0.3 e at most, in perchlorates, where our DFT code's match a calculation with all the electrons."}, "notes": ["A Bader charge is not an oxidation state: in a salt it's usually smaller, and in an alloy it also counts how the atoms share the space.", "Our own script averages the atoms' charges, and gives any maximum of the density on a bond between two like atoms of a non-metal or metalloid to those atoms.", "The remaining notes are on the crystal's structure and ground state.", "The gap in r²SCAN is typically 20 to 30% too narrow, by our tests."], "values": {"mean_charges_e": {"Li": 0.87, "La": 2.04, "O": -1.42, "H": -0.68}, "mean_basin_volumes_Å3": {"Li": 2.7, "La": 17.9, "O": 13.6, "H": 7.8}}, "structure": {"cell": {"a": 3.569, "b": 3.77, "c": 12.906}, "sites": [["Li", "2a", 0, 0, 0], ["La", "4i", 0, 0, 0.3636], ["O", "2d", 0.5, 0, 0.5], ["O", "4i", 0, 0, 0.1768], ["H", "2b", 0, 0.5, 0.5]], "relaxed_in": "r²SCAN", "starting_structure": "a calculated one from the Materials Project"}, "ground_state": {"method": "r²SCAN", "program": "our DFT code", "energy_above_hull_meV_per_atom": 0, "magnetic_order": "none"}, "run_times": {"this_property": ["Our DFT code, r²SCAN single point with Bader charges (7 atoms, 480 k-points): 11 s on 4 vCPUs (AMD EPYC)."]}}